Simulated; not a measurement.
{"step": "cyclo[CH(SiH)CHCHCHCH]* → cyclo[CH(Si)CHCHCHCH]* + H*", "face": "CoSi₂(110)", "about": "Part of a network of reactions for the thermal atomic layer deposition of CoSi2 on itself. The slab was cut from the crystal at rev-vdW-DF2's lattice (a = 5.349 Å), and is 7.6 Å thick, with its lowest 60% of atoms held and Co and Si outermost. In rev-vdW-DF2 its surface energy is 16% above that of the lowest face that was tried, (111), at chemical potentials midway between those of the film's equilibria with its two neighbouring solids. In rev-vdW-DF2's tests of this slab with Cl, CO and an adatom, a finer k-mesh than the energies' moved an energy of adsorption by up to 0.03 eV (1.8%), a wider cell (where the site was the same) by 0.02 eV (1.3%), and more held layers by 0.03 eV (1.8%), where the percentages are of those energies' mean size.", "method": "Plane-wave PAW DFT in our DFT code. rev-vdW-DF2 made the structures and vibrations, from starts that learned potentials proposed, and r²SCAN+rVV10, optB88-vdW and RPBE are single points on those structures. optB88-vdW is close kin to rev-vdW-DF2, so their agreement shows little, and RPBE has no dispersion, so it binds large fragments too weakly. A star marks what is adsorbed. Each fragment is alone in its cell on a clean face, where a film that grows is crowded and rough. Energies are electronic, with no zero-point energy unless they say so. The slab is Co30Si60, with its lowest 54 atoms held, in a cell of 1.21 nm² by 25 Å, with a dipole correction. Its k-mesh is 2×2 shifted for structures and 3×3 shifted for energies, which are extrapolated from a Gaussian smearing of 0.2 eV. Each energy had a search for lower electronic states. rev-vdW-DF2's also tested for a magnet, and the other methods have spin only where it found one. Wavenumbers are with the slab held still, so by the reduced mass the stretch of a bond to one of its atoms is too low, by up to about half where that atom is much the lighter. Reactants and products are each at their lowest found, and apart, from runs that aren't among those timed here. Atoms count as bonded within 1.22 times the sum of their covalent radii plus 0.1 Å, and hollows of different stacking aren't told apart.", "search": "The learned potential PET-MAD began 18 scans and 40 guesses with the bonds half made, and refined the lowest, which it also tried at 24 other places. Another learned potential climbed from 32 copies of the lowest tops. DFT tried 3 of the lowest paths, and a lower one may exist. Moves between sites and conformers are taken to be faster than the step. One calculator jumped between all these structures, which is the likely cause of any warning on its trajectory's energy.", "known_errors": ["Against 15 barriers of small molecules on Ru, Rh, Ir and NiAl, derived from measurements (three are those of functionals that match molecular beams, one of them RPBE), the mean absolute error was 0.41 eV (46% of the mean size) in rev-vdW-DF2, 0.50 (55%) in r²SCAN+rVV10, 0.35 (39%) in optB88-vdW and 0.16 (18%) in RPBE. On average rev-vdW-DF2 put the 7 from the gas 0.56 eV (77%) too low, the 5 splittings on the surface 0.29 eV (31%) too low and the 3 recombinations 0.28 eV (22%) too high. In rev-vdW-DF2, 29 differences between them of over 0.2 eV (0.87 on average) were 58% off, and 86% had the right sign. So rev-vdW-DF2 missed our pass mark (0.2 eV and 25%, with differences under 50% off and 85% right in sign). RPBE met it. Trends between faces are barely tested. No measured case had a halogen, a precursor or a large ligand, or was on Mo or a silicide.", "A random 162 steps were searched again on PET-MAD alone, about three times as hard and from another seed. In rev-vdW-DF2 its top was over 0.1 eV lower (about 14% of a typical barrier) in 24, and that much higher in 11. Only 10 of the lower ones were converged saddles that lead to the products, and those were at most 0.5 eV lower.", "As a test of the program alone, VASP made r²SCAN+rVV10 single points on the same structures for 1099 steps of smaller fragments without spin. Its barriers differed from our DFT code's by a mean 0.004 eV (0.6% of their mean size), and by at most 0.03."], "outcome": "The top is a saddle that was converged on DFT's forces, with a negative curvature along its mode. DFT relaxations from its two sides gave the structures before and after it. Those could stop at 0.05 eV/Å, so either may be a shelf and no true minimum.", "top_above_the_reactants_eV": {"rev-vdW-DF2": 0.45, "r²SCAN+rVV10": 0.5, "optB88-vdW": 0.51, "RPBE": 0.05, "range": "0.46 eV, 122% of their mean size (0.06 eV without RPBE)"}, "reaction_energy_eV": {"rev-vdW-DF2": 0.03, "r²SCAN+rVV10": -0.02, "optB88-vdW": 0.05, "RPBE": -0.54, "range": "0.59 eV, 369% of their mean size (0.07 eV without RPBE)", "signs": "differ, but only by RPBE's"}, "rates": {"about": "By transition-state theory, at kT/h over the highest in free energy of the top and the two sides, with no tunnelling, diffusion or count of equivalent paths. Where two fragments meet, a constant is per site, and is to be multiplied by both coverages. The adsorbate's atoms vibrate harmonically on a rigid slab, with imaginary modes and those under 50 cm⁻¹ raised to that, which understates the entropy of what is loosely bound.", "°C": [200, 300, 400], "forward": {"rev-vdW-DF2_zero_point_change_to_the_top_eV": -0.06, "rev-vdW-DF2_prefactor_over_the_top_at_300_°C_per_s": "7.3e+13", "log10_rate_constant_per_s": {"rev-vdW-DF2": [9.6, 10.4, 11.0], "r²SCAN+rVV10": [9.0, 9.9, 10.6], "optB88-vdW": [9.0, 9.9, 10.6], "RPBE": [13.0, 13.1, 13.1], "range": [4.0, 3.2, 2.5], "range_without_RPBE": [0.6, 0.5, 0.4]}}, "backward": {"rev-vdW-DF2_zero_point_change_to_the_top_eV": -0.02, "rev-vdW-DF2_prefactor_over_the_top_at_300_°C_per_s": "5.5e+11", "log10_rate_constant_per_s": {"rev-vdW-DF2": [7.5, 8.2, 8.8], "r²SCAN+rVV10": [6.4, 7.4, 8.0], "optB88-vdW": [7.1, 7.9, 8.5], "RPBE": [4.9, 5.9, 6.7], "range": [2.6, 2.3, 2.1], "range_without_RPBE": [1.1, 0.8, 0.8]}}}, "in_rev-vdW-DF2": {"apart": {"cyclo[CH(SiH)CHCHCHCH]*": "Si to 1 Co and 1 Si; C to 1 Si (×2); C to 1 Co (×2)", "H*": "H to 1 Co and 1 Si", "cyclo[CH(Si)CHCHCHCH]*": "Si to 2 Co and 4 Si"}, "along_the_path": {"before": {"eV_against_the_top_on_the_structures_mesh": -0.07, "parting_Si1–H2_Å": 1.65, "bonded": "Si to 1 Co and 2 Si; H to 1 Co; C to 1 Co (×2)"}, "top": {"eV_against_the_top_on_the_structures_mesh": 0.0, "parting_Si1–H2_Å": 1.87, "bonded": "Si to 1 Co and 4 Si; H to 1 Co; C to 1 Co"}, "after": {"eV_against_the_top_on_the_structures_mesh": -0.32, "parting_Si1–H2_Å": 3.62, "bonded": "Si to 2 Co and 4 Si; H to 1 Co and 1 Si"}}, "at_the_top": {"bonds_to_the_slab_Å": {"Si1–Co(s)": [2.3], "Si1–Si(s)": [2.49, 2.52, 2.77, 2.88], "H2–Co(s)": [1.6], "C11–Co(s)": [2.34]}, "own_bonds_Å": {"Si1–H2": 1.87, "Si1–C3": 1.94, "C3–C5": 1.49, "C5–C7": 1.36, "C7–C9": 1.46, "C3–C11": 1.51, "C9–C11": 1.4}, "bader_charge_e": 0.0, "bader_charges_e": {"Si1": 0.95, "C3": -0.59, "C5": -0.05, "C7": -0.03, "C9": -0.1, "C11": -0.12}, "work_function_eV": {"clean": 5.09, "with_it": 4.37}, "d_band_centre_of_the_bonded_atoms_when_clean_eV": -1.17, "largest_move_of_a_slab_atom_Å": 0.34, "wavenumbers_cm-1": "62 85 119 122 153 202 231 279 440 507 546 586 688 742 766 780 800 872 902 917 934 970 1008 1058 1091 1189 1255 1345 1393 1518 1532 2982 3104 3112 3122 3128", "structure_Å": "Si1 0.00 0.00 1.21; H2 1.67 0.62 1.77; C3 -0.90 -0.36 2.89; H4 -0.19 -0.75 3.62; C5 -1.64 0.88 3.27; H6 -1.16 1.80 3.58; C7 -2.97 0.71 3.04; H8 -3.74 1.47 3.17; C9 -3.22 -0.65 2.57; H10 -4.19 -1.14 2.60; C11 -2.00 -1.32 2.48; H12 -1.87 -2.39 2.52; Co(s) 1.95 0.68 0.19; Si(s) -0.92 -2.41 -0.06; Si(s) -2.15 1.26 0.00; Si(s) 1.43 -1.66 0.01; Si(s) 0.13 2.18 -0.04; Co(s) -2.72 -1.00 0.28"}}, "doubts": ["Some of these results are doubtful; see the notes after them."], "notes_on_the_results": {"doubts": ["On a rigid slab the saddle has no imaginary mode, so its lowest one is left out of the rates."]}, "run_times": ["a search for a fragment's poses with the learned potential PET-MAD (102 atoms): 1,396 s on 16 vCPUs (Intel Xeon).", "a search for a step's saddles with the learned potential PET-MAD (102 atoms): 635 s on 16 vCPUs (Intel Xeon).", "rev-vdW-DF2 search for a saddle and its ends in our DFT code, with the learned potential PET-MAD choosing the steps, 2 runs (102 atoms): 506 to 1,018 s each on 16 vCPUs (AMD EPYC).", "rev-vdW-DF2 relaxation of a slab in our DFT code (90 atoms): 25 s on 16 vCPUs (AMD EPYC).", "rev-vdW-DF2 single point on a slab in our DFT code, with a search for lower electronic states, 3 runs (90 to 102 atoms): 59 to 470 s each on 16 vCPUs (AMD EPYC, Intel Xeon).", "r²SCAN+rVV10 single point on a slab in our DFT code, with a search for lower electronic states, 2 runs (90 to 102 atoms): 132 to 221 s each on 16 vCPUs (AMD EPYC, Intel Xeon).", "optB88-vdW single point on a slab in our DFT code, with a search for lower electronic states, 2 runs (90 to 102 atoms): 154 to 319 s each on 16 vCPUs (Intel Xeon).", "RPBE single point on a slab in our DFT code, with a search for lower electronic states, 2 runs (90 to 102 atoms): 38 to 107 s each on 16 vCPUs (AMD EPYC, Intel Xeon).", "searches for saddles and their ends with a learned potential, and not DFT (102 atoms): 29 s on one shared H100.", "rev-vdW-DF2 force constants of an adsorbate by finite differences in our DFT code, 2 runs (102 atoms): 461 to 1,331 s each on 16 vCPUs (AMD EPYC, Intel Xeon)."]}